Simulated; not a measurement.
{"formula": "InGaP2", "space_group": "R3m", "property": "Raman spectrum", "method": {"name": "harmonic modes at Γ, from force constants, Born charges and Raman tensors by perturbation theory in r²SCAN, with Placzek's formula for a powder's areas at 532 nm and 300 K, off resonance", "program": "The DFT code, with our own scripts for the modes, their symmetries and their areas", "known_error": "In our tests on 40 insulators, half of 110 measured Raman lines were met within 1.4%, and nine in ten within 7%; the line of largest area was the one that is measured strongest in 8 of 10 crystals (whose spectra we took from memory), and no efficiency was set against a measured one."}, "notes": ["Strongest means of largest area. Widths aren't calculated, and a narrow line may stand taller.", "Only a few kinds of bond are examined in naming a mode's motion, so it may also stretch others."], "caution": "Some of these results are doubtful; see the notes after them.", "structure": {"cell": {"a": 4.014, "c": 19.761}, "sites": [["In", "3a", 0, 0, 0], ["Ga", "3a", 0, 0, 0.4997], ["P", "3a", 0, 0, 0.1293], ["P", "3a", 0, 0, 0.6187]], "relaxed_in": "r²SCAN", "starting_structure": "a calculated one from the Materials Project"}, "values": {"lines_allowed_by_symmetry": 6, "strongest_line_cm-1": 313, "strongest_line_percent_of_area": 28, "strongest_line_efficiency_1e-9_per_cm_per_sr": 640, "total_efficiency_1e-9_per_cm_per_sr": 2300, "lines": [{"frequency_cm-1": 67, "symmetry": "E", "area_percent_of_strongest": 63, "kinetic_energy_and_motion": "Ga 43%, In 35%, P 22%"}, {"frequency_cm-1": 199, "symmetry": "A1", "area_percent_of_strongest": 55, "kinetic_energy_and_motion": "Ga 49%, In 46%"}, {"frequency_cm-1": 313, "symmetry": "E", "area_percent_of_strongest": 100, "kinetic_energy_and_motion": "P 71%, Ga 29%; stretches Ga–P"}, {"frequency_cm-1": 328, "symmetry": "E", "area_percent_of_strongest": 41, "kinetic_energy_and_motion": "P 82%, In 18%; stretches In–P"}, {"frequency_cm-1": 328, "symmetry": "A1", "area_percent_of_strongest": 58, "kinetic_energy_and_motion": "P 78%; stretches In–P"}, {"frequency_cm-1": 358, "symmetry": "A1", "area_percent_of_strongest": 34, "kinetic_energy_and_motion": "P 92%; stretches Ga–P"}], "optical_modes_by_where_symmetry_allows_them": {"Raman and infrared": "3A1 + 3E"}, "mean_electronic_permittivity": 9.71}, "ground_state": {"method": "r²SCAN", "program": "dft", "energy_above_hull_meV_per_atom": 42, "magnetic_order": "none"}, "notes_on_the_results": {"notes": ["For the three strongest lines, the sites with at least 15% of the kinetic energy are: P1 (70%) and Ga (29%) in the E line at 313 cm⁻¹; Ga (43%), In (35%) and P1 (16%) in the E line at 67 cm⁻¹; P1 (73%) in the A1 line at 328 cm⁻¹. An element's sites are numbered in the structure's order.", "With a least direct gap of only 1.09 eV in r²SCAN, the Raman strengths are rough, and in our test a gap of 1.2 eV gave ZnO the wrong strongest line. They grow fast as a gap narrows, so any error in the gap shows in them, and a laser of 2.33 eV that is near the real gap, or above it, gives other strengths, by resonance.", "Polar modes are given at their transverse frequencies, with only the Raman area that is scattered within about 15 cm⁻¹ of those. Their longitudinal and oblique waves scatter at other frequencies, up to 380 cm⁻¹, and are left out of the lines, the total and the shares.", "A separate calculation of its harmonic spectrum, by frozen waves, found no imaginary mode at its own wavevectors.", "The remaining notes are on the crystal's structure and ground state.", "Another structure of this formula, one from Alexandria in space group I-42d, lies 30 meV per atom below the crystal.", "At its size, the gap in r²SCAN is typically 20 to 40% too narrow, by our tests, and can be under half the real one."]}, "run_times": {"this_property": ["r²SCAN DFPT Γ-point phonons, permittivity and Born charges with their ground state (4 atoms, 256 k-points, 864-point k-mesh for the density and further k-points of its own for the field's response): 25 s on 16 vCPUs (AMD EPYC).", "r²SCAN DFPT Raman tensors and χ⁽²⁾ with their ground state (4 atoms, 6×6×6 k-mesh, 13×13×13 k-mesh for the density and further k-points of its own for the field's response): 2.6 min on 16 vCPUs (AMD EPYC).", "Together these used 49 vCPU-minutes."]}}